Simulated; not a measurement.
{"formula": "Mn3Pd5", "space_group": "Cmmm", "property": "Raman spectrum", "method": {"name": "harmonic modes at Γ, from force constants by displacements in r²SCAN", "program": "The DFT code, with our own scripts for the modes and their symmetries", "known_error": "In our tests on 8 metals, half of 23 measured Raman lines were met within 2.1%, but three were 13 to 15% off."}, "notes": ["The lines' areas aren't calculated.", "Scattering by magnons is left out.", "The k-points can move a metal's low modes far: in our tests a denser mesh raised one by half in one metal, and made a large imaginary one real in another.", "The remaining notes are on the crystal's structure and ground state.", "r²SCAN can give a metal moments that are too large, or that the real one lacks, and can choose the wrong order.", "r²SCAN's large moments on Mn made several metals' volumes over 5% too large in our tests."], "caution": "Some of these results are doubtful; see the notes after them.", "values": {"lines_allowed_by_symmetry": 6, "strongest_line_cm-1": null, "strongest_line_percent_of_area": null, "strongest_line_efficiency_1e-9_per_cm_per_sr": null, "total_efficiency_1e-9_per_cm_per_sr": null, "lines": [{"frequency_cm-1": 105, "symmetry": "Ag", "kinetic_energy_and_motion": "Pd 72%, Mn 28%"}, {"frequency_cm-1": 110, "symmetry": "B1g", "kinetic_energy_and_motion": "Pd 74%, Mn 26%"}, {"frequency_cm-1": 149, "symmetry": "B2g", "kinetic_energy_and_motion": "Pd 100%"}, {"frequency_cm-1": 182, "symmetry": "B3g", "kinetic_energy_and_motion": "Mn 100%"}, {"frequency_cm-1": 194, "symmetry": "Ag", "kinetic_energy_and_motion": "Mn 72%, Pd 28%"}, {"frequency_cm-1": 200, "symmetry": "B1g", "kinetic_energy_and_motion": "Mn 74%, Pd 26%"}], "optical_modes_by_where_symmetry_allows_them": {"Raman": "2Ag + 2B1g + B2g + B3g", "infrared": "4B1u + 5B2u + 5B3u", "neither Raman nor infrared": "Au"}}, "structure": {"cell": {"a": 7.447, "b": 7.966, "c": 4.001}, "sites": [["Mn", "2a", 0, 0, 0], ["Mn", "4j", 0, 0.2669, 0.5], ["Pd", "2b", 0.5, 0, 0], ["Pd", "4e", 0.25, 0.25, 0], ["Pd", "4h", 0.2323, 0, 0.5]], "relaxed_in": "r²SCAN", "starting_structure": "a calculated one from the Materials Project"}, "ground_state": {"method": "r²SCAN", "program": "dft", "energy_above_hull_meV_per_atom": 2, "magnetic_order": "ferrimagnetic"}, "notes_on_the_results": {"notes": ["In r²SCAN the crystal has no gap, so any laser would be in resonance.", "A separate calculation of its harmonic spectrum, by frozen waves, found no imaginary mode at its own wavevectors."]}, "run_times": {"this_property": ["r²SCAN finite-difference Γ-point phonons with their ground state (8 atoms, 800 k-points, spin-polarised): 9.1 min on 16 vCPUs (AMD EPYC)."]}}